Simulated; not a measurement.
{"formula": "Hf4WZn3", "space_group": "P4/mmm", "property": "optical response and colour of a metal", "method": {"name": "r²SCAN", "program": "dft", "known_error": "In our tests on 21 metals, its reflectance near 633 nm missed the measured one by 4 percentage points in the median, but by 19 to 28 in copper, TiN and AuAl₂, and in an earlier test by 38 in VN."}, "notes": ["The spectrum is that of independent particles, without local fields or spin–orbit coupling. The free electrons' damping isn't calculated, but taken as 0.1 eV. The transitions between bands are smeared by 0.1 eV, and their lifetimes, which would smooth peaks and dips, are left out.", "A reflectance is a flat surface's at normal incidence, and the colour is that of its mirror reflection in daylight. They and ε are means over polarisations. The film is free-standing and has that mean ε, and the sunlight is AM1.5G. The sphere is far smaller than the wavelength, and a value for a range is a mean over photon energy.", "The lowest plasmon is taken as the first energy at which ε₁ rises through zero with an ε₂ under 2, or under 5 if that zero is sharp. The strongest peak of energy loss can lie far higher. Over 8 eV ε₁ often grazes zero, so the plasmon can be many eV wide, and another zero could have counted. Its energy hasn't been tested against measurement."], "structure": {"cell": {"a": 3.331, "c": 12.982}, "sites": [["Hf", "2g", 0, 0, 0.1216], ["Hf", "2g", 0, 0, 0.375], ["W", "1c", 0.5, 0.5, 0], ["Zn", "1d", 0.5, 0.5, 0.5], ["Zn", "2h", 0.5, 0.5, 0.251]], "relaxed_in": "r²SCAN", "starting_structure": "a calculated one from the Alexandria database"}, "values": {"unscreened_plasma_energy_of_free_electrons_eV": 3.37, "least_unscreened_plasma_energy_over_polarisations_eV": 2.09, "polarisation_of_plasmon_and_onset": "across c", "lowest_plasmon_eV": 16.88, "interband_onset_eV": null, "reflectance_percent": {"450 nm": 48, "550 nm": 51, "633 nm": 51, "650 nm": 51}, "permittivity_at_633_nm": {"ε1": 5.6, "ε2": 21}, "interband_ε2": {"0.5 eV": 58, "0.75 eV": 35, "1 eV": 23, "1.25 eV": 26, "1.5 eV": 22, "2 eV": 21, "3 eV": 17, "5 eV": 9.2}, "colour_CIELAB": {"L*": 76, "a*": 0, "b*": 2, "C*": 2}, "sunlight_absorbed_by_an_opaque_piece_percent": 46, "daylight_through_a_10_nm_film_percent": 23, "width_of_hyperbolic_range_eV": 0.0, "absorption_of_a_small_sphere_in_water_um2_per_um3": {"400 to 700 nm": 12, "700 to 1350 nm": 5.4}, "mean_interband_ε2_from_800_to_2500_nm": 31}, "ground_state": {"method": "r²SCAN", "program": "dft", "energy_above_hull_meV_per_atom": 45, "magnetic_order": "none"}, "notes_on_the_results": {"notes": ["The free electrons' plasma energy is 3.37 eV (3.8 across c and 2.1 along c). The plasmon is given for light polarised across c, where the crystal conducts best. That polarisation's ε₁ first rises through zero at 1.04 eV, but with an ε₂ of 23 that is too damped to count as a plasmon. The lowest zero that is sharp, or has little loss, is the plasmon at 16.88 eV.", "For light polarised across c, the ε₂ of the transitions between bands is already over 1 at 0.3 eV, the lowest energy that is looked at, so no onset is given. A clear window, in which it stays under 1 just above the plasmon, is looked for only where the plasmon lies under 5 eV.", "At 633 nm, depending on the polarisation, it reflects 54% across c and 46% along c, a contrast of 8 points.", "The absorption of a small sphere of it in water has no strong, clear peak between 0.5 and 5 eV, but rises to 56 μm² per μm³ by 5 eV. The sphere's plasmon needs ε₁ near −3.5 and a small ε₂.", "From 0.3 eV, the lowest energy that is looked at, to 0.58 eV, ε₁ is negative for one polarisation and positive for another, and that is the widest of several such stretches. But to count as hyperbolic it has to be larger in size than ε₂ in both, and no such range is 0.05 eV wide. Within that stretch it comes nearest at 0.35 eV, where ε is −84 + 109i across c and 30 + 85i along c."]}, "run_times": {"this_property": ["r²SCAN single point with independent-particle optics (8 atoms, 400 k-points, 146 bands, k·p interpolation between the k-points): 1.9 min on 4 vCPUs (Intel Xeon)."]}}